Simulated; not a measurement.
{"property": "cleavage", "host": "CoSi", "host_structure": "B20", "plane": "(1 0 0)", "series": ["The cleavage of B20 CoSi", "The cleavage of B20 crystals on (1 0 0)"], "definition": "The work of separation is the energy to part the crystal at a cut, per unit area, and so is the sum of the two new faces' energies. The rigid one moves the two sides apart with no atom relaxed, and the traction is its slope with the opening. The cut is the one with the lowest relaxed work that was found in the plane's own cell, and the lowest work also counts any wider cell that was searched. Griffith's toughness is the stress intensity at which a sharp mode-I crack on this plane releases the lowest work, by anisotropic elasticity in plane strain. It is given as a range over the directions of the crack's front. It leaves out lattice trapping and plastic flow, so a ductile metal's real toughness is far higher. The z axis is the plane's normal, so a slab's upper face is (1 0 0).", "method": "r²SCAN in VASP 6.6.1 (a patched build), on 32 atoms that are 17.5 Å thick, in a cell of 4.38 × 4.38 Å, with about 12.5 Å of vacuum once they're apart. The learned potential PET-MAD ranked 12 cuts of the plane's own cell, and searched the lowest for other forms, in 54 relaxations from shakes and bursts of heat. It searched 3 doubled cells likewise, for reconstructions and stepped cuts, in 1238 more. r²SCAN then relaxed the starts that are listed, and every value and structure here is DFT's. No atom was added or removed, and a reconstruction of a longer period would be missed. Proposed forms in which a layer peels off were left out, since in a metastable crystal they begin another phase. So were clean faces on which the search's heat or hard shakes had put an atom on another element's site, or sunk one metal below another, which takes diffusion. The slab's middle, with 8 of its atoms, was held as in the crystal. The rest was relaxed on 32 k-points, and the energy is on 81 k-points, with Methfessel–Paxton smearing of 0.2 eV and, where its faces differ, a dipole correction. A relaxation had that only if the slab has a gap and its two vacuum levels differ by over 1 eV. The closed cell has the same points in the plane, and its cut was opened by lengthening its third vector, with fewer points along that as it opens, which can move the curve's tail by up to 3% of the work. All values are from plane waves to 600 eV and the PAW datasets Co_sv_GW and Si. Stresses were corrected for the basis's Pulay stress. Moments, parallel on each face, were tried on any d elements among the atoms that lose bonds. A magnetic state is given if it's over 4 meV lower, so where moments are just setting in, a traction can be too high by a few per cent of the peak. PBEsol, RPBE and r²SCAN+rVV10 repeated the key energies, and the traction at r²SCAN's peak, as single points on its structures, strained to their own lattices, but for r²SCAN+rVV10, which is on r²SCAN's. The other functionals had the starting moments of r²SCAN's magnetic states, and tried no others. Bader's charges are from critic2. Neighbours are listed out to 2.80 Å, or to 1.22 times the nearest one's distance if that is more, and gaps are those on the k-mesh. There is no spin–orbit coupling, zero-point motion or temperature.", "known_errors": "The main method missed its check against published measurements, most of them taken from abstracts or at second hand: Griffith's toughness was off by 64% (1.3 MPa√m) at the median of 12 measured planes of metallic crystals, and too low in 9, as plastic flow adds to the real one, and the order was right in 60% of the pairs whose measurements differ by over 30%. The plane of lowest toughness was one that is seen to cleave most readily in 36 of 47 crystals. In a sample of planes, a finer k-mesh or a thicker slab moved the work by under 1%, but by 3% where a face reconstructs deeply. Single points in a second code, our DFT code, on the same structures gave most works within 2%, and all within about 4%. With dispersion a slab still attracts its images: twice the vacuum raised such functionals' works by up to 0.013 J/m², which is 3% of a layered crystal's. A harder search of the wider cells was then added wherever a wider form competes, except in metallic elements, but such a plane may have a still lower one. The traction is that of the cut of the lowest rigid work, and on the learned potential another cut's peak is over 10% lower in 4% of planes.", "doubts": ["Some of these results are doubtful; see the notes after them."], "rigid_work_of_separation_J_per_m2": {"r2SCAN": 4.33, "PBEsol": 4.86, "RPBE": 3.75, "r2SCAN+rVV10": 4.97}, "relaxed_work_of_separation_J_per_m2": {"r2SCAN": 4.05, "PBEsol": 4.61, "RPBE": 3.53, "r2SCAN+rVV10": 4.69}, "agreement_on_the_lowest_work": "The methods span 1.16 J/m², or 27% of their mean size.", "peak_traction_GPa": {"r2SCAN": 35.1, "PBEsol": 35.3, "RPBE": 29.9, "r2SCAN+rVV10": 36.6}, "agreement_on_the_traction": "The methods span 6.7 GPa, or 20% of their mean size.", "opening_at_the_peak_r2SCAN_ang": 0.49, "Griffith_toughness_r2SCAN_MPa_sqrt_m": [1.21, 1.22], "stiffness_along_the_normal_r2SCAN_GPa": 421, "cut": {"bonds_broken_in_the_cell": "2 Co–Si of 2.29 Å, 2 Co–Si of 2.31 Å, 2 Co–Si of 2.40 Å, 4 Co–Co of 2.69 Å, 4 Si–Si of 2.71 Å", "outermost_atoms": "1 Co + 1 Si on both faces", "gap_between_its_atomic_planes_ang": 1.28, "bonds_broken_per_nm2": 73.0, "rigid_work_per_broken_bond_r2SCAN_eV": 0.37}, "perfect_crystal_r2SCAN": {"space_group": "P2_13 (198)", "conventional_cell_to_which_the_indices_refer": {"a_ang": 4.38}, "atoms": [{"element": "Co", "neighbours_ang": "1 Si at 2.292, 3 Si at 2.313, 3 Si at 2.399, 6 Co at 2.695", "bader_charge_e": -0.56}, {"element": "Si", "neighbours_ang": "1 Co at 2.292, 3 Co at 2.313, 3 Co at 2.399, 6 Si at 2.710", "bader_charge_e": 0.56}]}, "rigid_opening_r2SCAN": {"columns": ["opening_ang", "energy_J_per_m2", "traction_GPa", "largest_moment_muB"], "rows": ["0 | 0.0 | 0.04 | –", "0.15 | 0.169 | 21.0 | –", "0.3 | 0.571 | 31.5 | –", "0.45 | 1.073 | 34.9 | –", "0.49 | 1.213 | 35.1 | –", "0.6 | 1.594 | 34.2 | –", "0.8 | 2.239 | 30.0 | –", "1.05 | 2.898 | 23.4 | –", "1.4 | 3.513 | 13.0 | 0.81", "1.9 | 3.925 | 5.29 | 1.01", "2.6 | 4.157 | 2.27 | 1.08", "3.6 | 4.277 | 0.79 | 1.1", "apart | 4.327 | – | 1.1"]}, "starts_on_the_coarser_mesh_r2SCAN": [{"start": "the rigid cut", "work_J_per_m2": 4.23}, {"start": "a trial of moments", "work_J_per_m2": 4.05, "ended": "as the one given"}, {"start": "a shake of the best", "work_J_per_m2": 4.05}], "relaxed_slab_r2SCAN": {"work_function_eV": 4.51, "moment_muB_per_cell": 3.2, "outermost_atoms_of_either_face": [{"element": "Si", "depth_ang": 0.0, "moved_outwards_ang": -0.01, "moved_sideways_ang": 0.12, "neighbours_ang": "2 Co at 2.329, 2 Co at 2.352, 1 Co at 2.399, 1 Si at 2.595, 1 Si at 2.635, 1 Si at 2.699", "bader_charge_e": 0.29, "moment_muB": -0.03}, {"element": "Co", "depth_ang": 0.03, "moved_outwards_ang": -0.08, "moved_sideways_ang": 0.08, "neighbours_ang": "2 Si at 2.264, 1 Si at 2.318, 1 Si at 2.332, 1 Si at 2.353, 1 Co at 2.613, 1 Co at 2.676, 1 Co at 2.717", "bader_charge_e": -0.41, "moment_muB": 0.84}, {"element": "Si", "depth_ang": 0.6, "moved_outwards_ang": 0.21, "moved_sideways_ang": 0.07, "neighbours_ang": "2 Co at 2.264, 1 Co at 2.329, 1 Co at 2.384, 1 Co at 2.419, 1 Si at 2.595, 1 Co at 2.604, 1 Si at 2.699, 1 Si at 2.793", "bader_charge_e": 0.46, "moment_muB": -0.01}, {"element": "Co", "depth_ang": 0.89, "moved_outwards_ang": -0.03, "moved_sideways_ang": 0.07, "neighbours_ang": "1 Si at 2.266, 1 Si at 2.282, 2 Si at 2.327, 1 Si at 2.399, 1 Si at 2.419, 1 Co at 2.640, 1 Co at 2.652, 1 Co at 2.676, 1 Co at 2.717, 1 Co at 2.740", "bader_charge_e": -0.49, "moment_muB": 0.28}, {"element": "Co", "depth_ang": 2.15, "moved_outwards_ang": -0.01, "moved_sideways_ang": 0.03, "neighbours_ang": "1 Si at 2.285, 1 Si at 2.320, 1 Si at 2.350, 2 Si at 2.388, 2 Si at 2.406, 1 Co at 2.613, 2 Co at 2.650, 2 Co at 2.681, 1 Co at 2.740", "bader_charge_e": -0.52, "moment_muB": 0.48}], "structure": {"cell_ang": [[4.38, 0.0, 0.0], [0.0, 4.38, 0.0], [0.0, 0.0, 28.7]], "atoms_ang": ["Co -0.641 -0.560 6.335", "Si -1.472 -2.762 6.306", "Si -2.833 -0.634 6.905", "Co -3.702 -2.776 7.192", "Co -1.566 -3.716 8.451", "Si -0.675 -1.477 8.464", "Si -3.693 -3.687 9.283", "Co -2.793 -1.547 9.344", "Co -0.643 -0.623 10.613", "Si -1.506 -2.865 10.687", "Si -2.880 -0.676 11.494", "Co -3.745 -2.820 11.537", "Co -1.552 -3.742 12.821", "Si -0.685 -1.505 12.867", "Si -3.695 -3.695 13.687", "Co -2.829 -1.552 13.734", "Co -0.638 -0.638 15.011", "Si -1.505 -2.875 15.057", "Si -2.875 -0.685 15.878", "Co -3.742 -2.829 15.924", "Co -1.555 -3.750 17.208", "Si -0.690 -1.514 17.251", "Si -3.696 -3.705 18.058", "Co -2.833 -1.567 18.132", "Co -0.603 -0.643 19.401", "Si -1.503 -2.883 19.461", "Si -2.865 -0.713 20.281", "Co -3.756 -2.855 20.294", "Co -1.512 -3.795 21.553", "Si -0.643 -1.556 21.840", "Si -3.663 -3.809 22.439", "Co -2.832 -1.630 22.410"]}}, "notes_on_the_results": {"doubts": ["From either of two starts, a single point for PBEsol's value kept under half the moments of the state that it repeats, so it may be another magnetic state's.", "From either of two starts, a single point for RPBE's value kept under half the moments of the state that it repeats, so it may be another magnetic state's.", "r²SCAN gave the host's atoms at the faces moments of up to 1.1 μB, though the crystal isn't a magnet. It tends to overstate metals' magnetism."]}, "run_times": ["r²SCAN relaxation of the crystal, in VASP (8 atoms): 1,142 s on 32 vCPUs (AMD EPYC).", "a search of cuts and their faces on the learned potential PET-MAD (32 atoms): 128 s on 16 vCPUs (Intel Xeon).", "r²SCAN relaxation of a slab, in VASP, 3 runs (32 atoms): 1,335 to 5,182 s each on 32 vCPUs (AMD EPYC, Intel Xeon).", "r²SCAN relaxation of a slab, from a shake, in VASP (32 atoms): 6,169 s on 32 vCPUs (AMD EPYC).", "r²SCAN single point of the closed cell, in VASP (32 atoms): 1,164 s on 32 vCPUs (AMD EPYC).", "r²SCAN single point of a slab, in VASP, 2 runs (32 atoms): 2,223 to 2,316 s each on 32 vCPUs (AMD EPYC).", "r²SCAN single point of a partly opened cut, in VASP, 11 runs (32 atoms): 1,168 to 5,651 s each on 32 vCPUs (AMD EPYC, Intel Xeon).", "PBEsol relaxation of the crystal, in VASP (8 atoms): 95 s on 32 vCPUs (AMD EPYC).", "PBEsol single point of the closed cell, in VASP (32 atoms): 748 s on 32 vCPUs (AMD EPYC).", "PBEsol single point of a slab, in VASP, 4 runs (32 atoms): 1,570 to 2,001 s each on 32 vCPUs (AMD EPYC, Intel Xeon).", "PBEsol single point of a partly opened cut, in VASP (32 atoms): 614 s on 32 vCPUs (AMD EPYC).", "RPBE relaxation of the crystal, in VASP (8 atoms): 142 s on 32 vCPUs (Intel Xeon).", "RPBE single point of the closed cell, in VASP (32 atoms): 577 s on 32 vCPUs (AMD EPYC).", "RPBE single point of a slab, in VASP, 4 runs (32 atoms): 1,893 to 2,999 s each on 32 vCPUs (AMD EPYC, Intel Xeon).", "RPBE single point of a partly opened cut, in VASP (32 atoms): 840 s on 32 vCPUs (AMD EPYC).", "r²SCAN+rVV10 single point of the closed cell, in VASP (32 atoms): 909 s on 32 vCPUs (AMD EPYC).", "r²SCAN+rVV10 single point of a slab, in VASP, 2 runs (32 atoms): 2,402 to 2,688 s each on 32 vCPUs (AMD EPYC).", "r²SCAN+rVV10 single point of a partly opened cut, in VASP (32 atoms): 1,464 s on 32 vCPUs (Intel Xeon).", "a search of faces in a wider cell on the learned potential PET-MAD, 6 runs (64 atoms): 676 to 1,740 s each on 16 vCPUs (AMD EPYC).", "r²SCAN phonons and stiffness of the unstrained crystal, in VASP (32 atoms): 4,836 s on 32 vCPUs (AMD EPYC)."]}